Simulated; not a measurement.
{"formula": "NiAuGa4", "space_group": "P4/mmm", "property": "orbital make-up of the electronic states", "method": {"name": "r²SCAN, with Löwdin's projections of the states", "program": "our DFT code", "known_error": "In our tests on 61 crystals, our DFT code and VASP agreed within 0.05 eV on a centre and 1 point on a share nine times in ten, but another choice of orbitals often changes a share by 10 to 60% of itself, and typically moves a centre by 0.1 eV, or by 0.3 for an early metal's d and 0.7 for a metal's p."}, "notes": ["Our DFT code projects the states on free atoms' orbitals, made orthogonal by Löwdin's method, and our own script averages over energy, so counts and shares are approximate.", "A shell's centre is the mean energy of the middle 80% of its filled states, over all its element's atoms, and its marks are the means around their 10% and 90% points. Its count includes its share of the bonds, so a formally empty shell has one too.", "Energies are from the Fermi level, and states are counted down to −12 eV, or −17 for Ga 4s and Ga 4p. A shell may have gaps between its marks, so its centre is a mean and needn't be a level. Weight in a distant band can pull a mark far out, and the centre too.", "Densities of states are of both spins, and are converged to about 5%, except beside narrow peaks and in dips. Those at the Fermi level are averaged over about 0.1 eV, so beside a steep edge they take in its tail.", "The rest of the states lies in shells that aren't named, such as most elements' outer s, or in no orbital, as between the atoms. Most metals' empty p shells aren't projected on, so their neighbours' counts and shares take in part of that weight.", "These states are calculated without spin–orbit coupling, which would split Au 5d."], "values": {"filled_shells": {"Ni 3d": {"electrons_per_atom": 8.9, "centre_eV": -2.36, "lower_mark_eV": -3.6, "upper_mark_eV": -1.2}, "Au 5d": {"electrons_per_atom": 9.5, "centre_eV": -5.51, "lower_mark_eV": -6.9, "upper_mark_eV": -4.0}, "Ga 4s": {"electrons_per_atom": 1.1, "centre_eV": -6.68, "lower_mark_eV": -10.0, "upper_mark_eV": -2.1}, "Ga 4p": {"electrons_per_atom": 2.1, "centre_eV": -3.91, "lower_mark_eV": -8.6, "upper_mark_eV": -0.6}}, "states_at_the_fermi_level_per_eV_per_atom": 0.32, "mean_states_per_eV_per_atom_in_ranges_from_the_fermi_level": {"−1.5 to 0 eV": 0.45, "−0.3 to 0 eV": 0.35, "0 to 0.3 eV": 0.3, "0 to 1.5 eV": 0.27}, "shares_at_the_fermi_level_percent": {"Ga 4p": 61, "Ni 3d": 17, "Ga 4s": 11, "Au 5d": 4, "the rest": 7}, "states_at_the_fermi_level_per_eV_per_atom_of_its_element": {"Ni 3d": 0.32, "Au 5d": 0.077, "Ga 4s": 0.055, "Ga 4p": 0.29}}, "structure": {"cell": {"a": 4.008, "c": 6.237}, "sites": [["Ni", "1a", 0, 0, 0], ["Au", "1d", 0.5, 0.5, 0.5], ["Ga", "4i", 0, 0.5, 0.2188]], "relaxed_in": "r²SCAN", "starting_structure": "a calculated one from the Alexandria database"}, "ground_state": {"method": "r²SCAN", "program": "our DFT code", "energy_above_hull_meV_per_atom": 9, "magnetic_order": "none"}, "notes_on_the_results": {"notes": ["Within 1.5 eV of the Fermi level the density of states, per eV and atom and averaged over about 0.1 eV, is highest (0.60) at −1.30 eV. Within 1.5 eV of the Fermi level it is lowest (0.24) at +1.15 eV."]}, "run_times": {"this_property": ["Our DFT code, r²SCAN single point with density of states (6 atoms, 486 k-points, 2,816-point k-mesh for the density of states): 34 s on 4 vCPUs (AMD EPYC)."]}}